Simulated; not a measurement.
{"formula": "RbSnI3", "space_group": "Pnma", "property": "band gap", "method": {"name": "HSE06, without phonons or spin–orbit coupling, but for the values that name the coupling", "program": "dft", "known_error": "In our tests on 31 oxides and halides of Zn, Cd, Ga, In, Ge, Sn or Sb, HSE06's gap was nearly always narrower than the measured one, by 0.55 eV on average."}, "notes": ["HSE06's band edges were sought on its k-mesh, at points where the ground state's bands lie at or near their edges, and where its own levels pointed to a narrower gap. So a place that symmetry doesn't fix is usually taken from those bands, and is only rough.", "The change that spin–orbit coupling makes to the gap is from HSE06 made self-consistent with it.", "HSE06's band edges weren't searched for again with the coupling, so its gap with that may really be narrower.", "If this is a halide perovskite, its gap with the coupling is far too narrow: in our tests by 0.5 eV with germanium, and in static cubic cells by 1.1 to 2.1 with tin and 1.5 with lead.", "Coordinates of k are in the reciprocal axes of the conventional cell."], "caution": "The crystal's structure or ground state is in some doubt; see the notes after the results.", "structure": {"cell": {"a": 10.176, "b": 4.698, "c": 17.258}, "sites": [["Rb", "4c", 0.0864, 0.25, 0.1715], ["Sn", "4c", 0.3403, 0.25, 0.9398], ["I", "4c", 0.1972, 0.25, 0.7883], ["I", "4c", 0.3395, 0.25, 0.5053], ["I", "4c", 0.4708, 0.25, 0.1203]], "relaxed_in": "r²SCAN+rVV10", "starting_structure": "a measured one from the Crystallography Open Database"}, "values": {"band_gap_eV": 2.58, "gap_type": "indirect", "valence_top_at": "near k = (0, 0.17, 0)", "conduction_bottom_at": "zone-boundary point k = (0.5, 0, 0)", "least_direct_gap_eV": 2.68, "least_direct_gap_at": "near k = (0.39, 0, 0)", "band_gap_with_spin_orbit_eV": 2.43, "least_direct_gap_with_spin_orbit_eV": 2.5}, "ground_state": {"method": "r²SCAN+rVV10", "program": "dft", "energy_above_hull_meV_per_atom": 0, "band_gap_eV": 2.2, "band_gap_with_spin_orbit_eV": 2.07, "magnetic_order": "none"}, "notes_on_the_results": {"notes": ["The remaining notes are on the crystal's structure and ground state.", "Learned potentials relaxed some other structures of this formula and put them higher, and DFT didn't calculate them, so one may still be lower.", "The ground state's band edges weren't searched for again with spin–orbit coupling, so its gap with that may be too wide."]}, "run_times": {"this_property": ["HSE06 single point with band energies, 2 runs (20 atoms): 21 s (6 k-points, bands at 3 k-points) and 32 s (10 k-points, bands at 9 k-points) on 32 vCPUs (AMD EPYC).", "HSE06+SOC single point with band energies (20 atoms, 6 k-points, bands at 3 k-points): 1.9 min on 32 vCPUs (AMD EPYC).", "Together these used 91 vCPU-minutes."]}}